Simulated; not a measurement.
{"formula": "Ca3Ag3Al", "space_group": "C2/m", "property": "surface energy and work function", "of": {"face": "(2 0 -1)", "termination": "Ca, with Ca at 0.26 Å and Ag at 0.35 Å beneath it as cut"}, "method": {"name": "r²SCAN on a slab", "program": "dft", "known_error": "In our r²SCAN tests, work functions were 0.2 eV too low on average and up to 0.7 (37 faces of 16 crystals), and five elements' mean surface energies within 21% of measurement; compounds' are untested."}, "notes": ["The surface stress is rough: in our test on one face of a metal, it went from 0.8 to 1.9 N/m with the mesh and the thickness.", "The cut breaks 17.6 Ca–Ca (3.72 to 3.99 Å), 12.8 Ca–Ag (3.24 to 3.33 Å), 3.2 Ca–Al (3.35 Å) and 1.6 Ag–Ag (2.87 Å) bonds per nm², for the two new faces together.", "The slab is bare and stoichiometric. A learned potential (PET-OMat) chose its cut and starting positions, from which r²SCAN relaxed it. A reconstruction may have been missed, and no other thickness was tried."], "structure": {"cell": {"a": 11.355, "b": 4.405, "c": 15.071, "beta": 109.89}, "sites": [["Ca", "4i", 0.0234, 0, 0.3838], ["Ca", "4i", 0.1059, 0, 0.9212], ["Ca", "4i", 0.2454, 0, 0.2336], ["Ag", "4i", 0.3662, 0, 0.4567], ["Ag", "4i", 0.3914, 0, 0.9213], ["Ag", "4i", 0.4578, 0, 0.7582], ["Al", "4i", 0.2594, 0, 0.5921]], "relaxed_in": "r²SCAN", "starting_structure": "a calculated one from the Alexandria database", "slab": {"atoms": 28, "thickness_A": 11.3, "surface_cell": {"a": 4.41, "b": 14.35, "gamma": 81.2}}}, "values": {"surface_energy_J_per_m2": 0.59, "work_function_eV": 2.71, "tensile_surface_stress_averaged_over_directions_N_per_m": 0.4, "outer_atoms_move_out_from_slab_middle_A": {"Ca": -0.01}}, "ground_state": {"method": "r²SCAN", "program": "dft", "energy_above_hull_meV_per_atom": 33, "magnetic_order": "none"}, "run_times": {"this_property": ["The learned potential PET-OMat, first guess at the structure, which DFT may not use (14 atoms): 11 s on 4 vCPUs (AMD EPYC).", "The learned potential PET-OMat, screening and relaxations of candidate slabs, 3 runs (at most 112 atoms): from 31 s (1 face) to 6.5 min (16 faces) on 16 vCPUs (AMD EPYC), summing to 8.5 min.", "r²SCAN relaxation in a fixed cell, 4 runs (cell with vacuum): from 63 s (14 atoms, 81 k-points, 3 steps) to 2.5 min (28 atoms, 27 k-points, 3 steps) on 16 vCPUs, summing to 7.5 min.", "r²SCAN single point, 7 runs: from 33 s (14 atoms, 676 k-points) to 1.8 min (14 atoms, 845 k-points) on 16 vCPUs (AMD EPYC), summing to 9.0 min.", "Together these used 6.7 vCPU-hours.", "These runs were for 4 cuts of its faces together."]}}